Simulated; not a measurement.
{"formula": "MgB4", "space_group": "Pnma", "property": "infrared spectrum", "method": {"name": "r²SCAN, from the harmonic vibrations at Γ and the Born charges", "program": "dft", "known_error": "In our tests of r²SCAN on 200 measured infrared and Raman lines of 41 crystals, half of the frequencies were within 1.6% and nine in ten within 7%, soft ones worst, but no intensity was compared with a measurement."}, "notes": ["By symmetry, the optical modes are 9Ag + 6B1g + 9B2g + 6B3g, seen in Raman spectra alone; 8B1u + 5B2u + 8B3u, seen in infrared spectra alone; and 6Au, seen in neither.", "The lines are at their harmonic, transverse frequencies. Stability away from Γ wasn't calculated. Only some are described one by one, mostly the strongest. Intensities are areas, averaged over directions and for a mole of the formula as it's written. A relative one has the largest as 100, and is null where symmetry forbids the line. Brackets give the direction of the field that is absorbed. Only the main shares of the kinetic energy are given. A line with no motion named may still stretch bonds."], "caution": "Some of these results are doubtful; see the notes after them.", "values": {"infrared_active_lines": 21, "strongest_line_cm-1": 137, "its_intensity_km_per_mol": 401, "total_intensity_km_per_mol": 1466, "highest_polar_longitudinal_frequency_cm-1": 1135, "lines": [{"frequency_cm-1": 92, "symmetry": "Au", "relative_intensity": null, "raman_active": false, "kinetic_energy": "Mg 99%"}, {"frequency_cm-1": 137, "symmetry": "B2u (∥ b)", "relative_intensity": 100, "raman_active": false, "kinetic_energy": "Mg 63%, B 37%"}, {"frequency_cm-1": 244, "symmetry": "B3u (∥ a)", "relative_intensity": 81, "raman_active": false, "kinetic_energy": "Mg 64%, B 36%"}, {"frequency_cm-1": 275, "symmetry": "B3u (∥ a)", "relative_intensity": 10, "raman_active": false, "kinetic_energy": "Mg 86%"}, {"frequency_cm-1": 349, "symmetry": "B1u (∥ c)", "relative_intensity": 57, "raman_active": false, "kinetic_energy": "Mg 57%, B 43%"}, {"frequency_cm-1": 413, "symmetry": "B1u (∥ c)", "relative_intensity": 10, "raman_active": false, "kinetic_energy": "B 80%, Mg 20%"}, {"frequency_cm-1": 517, "symmetry": "B3u (∥ a)", "relative_intensity": 22, "raman_active": false, "kinetic_energy": "B 98%"}, {"frequency_cm-1": 781, "symmetry": "B1u (∥ c)", "relative_intensity": 10, "raman_active": false, "kinetic_energy": "B 99%"}, {"frequency_cm-1": 898, "symmetry": "B2u (∥ b)", "relative_intensity": 36, "raman_active": false, "kinetic_energy": "B 100%", "motion": "stretches B–B"}, {"frequency_cm-1": 1130, "symmetry": "B3u (∥ a)", "relative_intensity": 23, "raman_active": false, "kinetic_energy": "B 100%", "motion": "stretches B–B"}], "all_absorbing_lines_cm-1": [137, 244, 251, 275, 349, 413, 473, 517, 524, 623, 645, 695, 702, 708, 742, 781, 898, 937, 946, 1105, 1130], "their_relative_intensities": [100, 81, 0, 10, 57, 10, 0, 22, 0, 2, 2, 7, 3, 2, 1, 10, 36, 1, 0, 0, 23]}, "structure": {"cell": {"a": 5.483, "b": 4.38, "c": 7.398}, "sites": [["Mg", "4c", 0.043, 0.25, 0.1386], ["B", "4c", 0.0521, 0.25, 0.6478], ["B", "4c", 0.2214, 0.25, 0.8477], ["B", "8d", 0.1328, 0.0581, 0.4372]], "relaxed_in": "r²SCAN", "starting_structure": "a measured one from the Crystallography Open Database"}, "ground_state": {"method": "r²SCAN", "program": "dft", "energy_above_hull_meV_per_atom": 0, "magnetic_order": "none"}, "notes_on_the_results": {"notes": ["The second strongest line, at 244 cm⁻¹, is 81% as strong as the strongest, so a small error could make them change places.", "The Born charges, as means over directions and each element's atoms, are 2.39 for Mg and −0.60 for B.", "The remaining notes are on the crystal's structure and ground state.", "In r²SCAN, a gap as narrow as this crystal's is often half the real one, or less."]}, "run_times": {"this_property": ["r²SCAN DFPT Γ-point phonons, permittivity and Born charges with their ground state (20 atoms, 120 k-points, 1,568-point k-mesh for the field's response in a reduced basis): 3.5 min on 16 vCPUs (AMD EPYC)."]}}